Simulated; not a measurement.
{"formula": "YSi3", "space_group": "I4/mmm", "property": "phonon spectrum", "method": {"name": "harmonic phonons by finite displacements in r²SCAN", "program": "The DFT code for the forces and phonopy 4.13 for the interpolation, with our own scripts for the force constants and sums", "known_error": "In our tests on crystals that r²SCAN makes metals without moments, the entropy at 298 K was typically 2% from the measured one and at worst 13% too low (13 crystals), the highest optical frequency at Γ, without any longitudinal shift, typically 4% and at worst 14% (14), and the zone's boundary wasn't tested."}, "notes": ["The force constants are from frozen waves at 4 distinct wavevectors, on a superlattice that is at least 14 Å across.", "The electrons are smeared by 0.15 eV, which weakens any anomaly that comes from the Fermi surface.", "The sums over the modes are given whether or not the crystal survives to each temperature, and leave out anharmonicity, thermal expansion and the electrons' part.", "The k-points can move a metal's low modes far: in our tests a denser mesh raised one by half in one metal, and made a large imaginary one real in another.", "An instability that the Fermi surface causes between the calculated wavevectors could be missed, as could a weak one to a uniform strain.", "The Debye temperature is that of a Debye spectrum with the same mean frequency, and can lie far from the usual one, which rests on the sound waves.", "The dispersion's lines are in the reciprocal axes of the conventional cell, and run from Γ up to the wave that doubles the primitive cell. A point with * is interpolated, which is least sure for the lowest branches, and can make a real mode imaginary.", "Wavevectors q are in the reciprocal axes of the conventional cell.", "The remaining notes are on the crystal's structure and ground state.", "A real form can lie above another if it is made at high pressure or temperature. DFT can also misrank two forms, as r²SCAN puts rutile above anatase, and hcp Co above bcc."], "caution": "The crystal's structure or ground state is in some doubt; see the notes after the results.", "structure": {"cell": {"a": 7.213, "c": 10.865}, "sites": [["Y", "4d", 0, 0.5, 0.25], ["Y", "4e", 0, 0, 0.1707], ["Si", "8i", 0.3287, 0, 0], ["Si", "16m", 0.187, 0.187, 0.3896]], "relaxed_in": "r²SCAN", "starting_structure": "a calculated one from the Materials Project"}, "values": {"has_imaginary_modes": false, "highest_frequency_cm-1": 404, "optical_frequencies_at_gamma_cm-1": [102, 102, 122, 122, 130, 130, 131, 133, 136, 148, 148, 160, 172, 173, 173, 176, 176, 204, 204, 218, 231, 231, 231, 231, 240, 241, 241, 246, 246, 256, 269, 269, 281, 289, 290, 290, 307, 310, 310, 333, 337, 384, 397, 404, 404], "frequencies_at_zone_boundary_cm-1": {"q = (1/2, 0, 1/2)": [79, 80, 86, 87, 102, 112, 127, 132, 134, 134, 135, 140, 142, 147, 157, 164, 165, 181, 187, 191, 196, 204, 205, 208, 214, 231, 231, 232, 235, 235, 252, 256, 273, 281, 284, 288, 288, 292, 300, 305, 306, 312, 333, 333, 382, 388, 391, 399], "q = (0, 0, 1)": [81, 81, 87, 87, 101, 101, 107, 108, 108, 110, 130, 144, 147, 147, 147, 159, 159, 164, 183, 194, 202, 202, 206, 206, 208, 218, 235, 235, 236, 239, 255, 258, 258, 270, 273, 292, 293, 295, 295, 304, 304, 308, 330, 333, 393, 397, 397, 402], "q = (1/2, 1/2, 0)": [89, 93, 94, 97, 106, 111, 118, 119, 124, 124, 142, 151, 156, 167, 168, 173, 175, 178, 180, 190, 196, 199, 199, 202, 206, 226, 227, 227, 236, 251, 268, 271, 279, 282, 284, 285, 289, 300, 300, 301, 310, 314, 330, 333, 370, 380, 385, 395]}, "dispersion_cm-1": {"(ζ, 0, 0)": {"ζ = 0": [0, 0, 0, 102, 102, 122, 122, 130, 130, 131, 133, 136, 148, 148, 160, 172, 173, 173, 176, 176, 204, 204, 218, 231, 231, 231, 231, 240, 241, 241, 246, 246, 256, 269, 269, 281, 289, 290, 290, 307, 310, 310, 333, 337, 384, 397, 404, 404], "ζ = 1/2*": [68, 74, 93, 103, 103, 106, 117, 125, 130, 131, 140, 146, 149, 153, 154, 157, 168, 182, 192, 195, 195, 197, 204, 210, 214, 224, 232, 235, 235, 236, 252, 256, 274, 276, 287, 288, 289, 291, 302, 302, 310, 312, 332, 334, 379, 386, 393, 400], "ζ = 1": [81, 81, 87, 87, 101, 101, 107, 108, 108, 110, 130, 144, 147, 147, 147, 159, 159, 164, 183, 194, 202, 202, 206, 206, 208, 218, 235, 235, 236, 239, 255, 258, 258, 270, 273, 292, 293, 295, 295, 304, 304, 308, 330, 333, 393, 397, 397, 402]}, "(ζ, ζ, 0)": {"ζ = 0": [0, 0, 0, 102, 102, 122, 122, 130, 130, 131, 133, 136, 148, 148, 160, 172, 173, 173, 176, 176, 204, 204, 218, 231, 231, 231, 231, 240, 241, 241, 246, 246, 256, 269, 269, 281, 289, 290, 290, 307, 310, 310, 333, 337, 384, 397, 404, 404], "ζ = 1/4*": [53, 54, 85, 104, 107, 110, 115, 122, 133, 137, 137, 146, 148, 157, 161, 164, 167, 172, 182, 187, 203, 211, 211, 212, 214, 220, 226, 230, 246, 256, 262, 265, 266, 269, 273, 290, 291, 294, 298, 299, 305, 314, 332, 335, 377, 388, 394, 400], "ζ = 1/2": [89, 93, 94, 97, 106, 111, 118, 119, 124, 124, 142, 151, 156, 167, 168, 173, 175, 178, 180, 190, 196, 199, 199, 202, 206, 226, 227, 227, 236, 251, 268, 271, 279, 282, 284, 285, 289, 300, 300, 301, 310, 314, 330, 333, 370, 380, 385, 395]}, "(0, 0, ζ)": {"ζ = 0": [0, 0, 0, 102, 102, 122, 122, 130, 130, 131, 133, 136, 148, 148, 160, 172, 173, 173, 176, 176, 204, 204, 218, 231, 231, 231, 231, 240, 241, 241, 246, 246, 256, 269, 269, 281, 289, 290, 290, 307, 310, 310, 333, 337, 384, 397, 404, 404], "ζ = 1/2*": [54, 54, 96, 96, 96, 107, 107, 126, 131, 131, 132, 135, 138, 138, 138, 165, 168, 168, 178, 183, 205, 205, 217, 217, 219, 225, 235, 239, 240, 240, 252, 252, 257, 268, 271, 285, 291, 291, 292, 307, 307, 307, 332, 335, 390, 400, 400, 400], "ζ = 1": [81, 81, 87, 87, 101, 101, 107, 108, 108, 110, 130, 144, 147, 147, 147, 159, 159, 164, 183, 194, 202, 202, 206, 206, 208, 218, 235, 235, 236, 239, 255, 258, 258, 270, 273, 292, 293, 295, 295, 304, 304, 308, 330, 333, 393, 397, 397, 402]}}, "density_of_states": {"bin_width_cm-1": 25, "percent_of_modes": [0, 0, 2, 6, 9, 11, 9, 7, 10, 8, 8, 12, 6, 4, 0, 7, 1]}, "mean_frequency_cm-1": 219, "mean_frequency_by_element_cm-1": {"Y": 134, "Si": 248}, "debye_temperature_of_the_mean_frequency_K": 420, "widest_gap_cm-1": 33, "branch_groups": [{"branches": 42, "range_cm-1": [0, 314], "kinetic_energy_percent": {"Si": 72, "Y": 28}}, {"branches": 2, "range_cm-1": [330, 337], "kinetic_energy_percent": {"Si": 98}}, {"branches": 4, "range_cm-1": [370, 404], "kinetic_energy_percent": {"Si": 100}}], "zero_point_energy_meV_per_atom": 40.8, "vibrational_free_energy_meV_per_atom": {"50 K": 41, "100 K": 38, "200 K": 25, "298 K": 1, "600 K": -112, "1000 K": -321}, "vibrational_entropy_J_per_K_mol_atoms": {"50 K": 1.6, "100 K": 7.2, "200 K": 18.6, "298 K": 27.1, "600 K": 43.6, "1000 K": 56.2}, "isochoric_heat_capacity_J_per_K_mol_atoms": {"50 K": 4.2, "100 K": 12.3, "200 K": 20.0, "298 K": 22.5, "600 K": 24.3, "1000 K": 24.7}, "isochoric_specific_heat_at_298_K_J_per_g_K": 0.519, "mean_on_site_force_constant_N_per_m": {"Y": 107, "Si": 112}, "rms_displacement_along_one_axis_at_298_K_Å": {"Y": 0.082, "Si": 0.087}, "rms_displacement_along_one_axis_at_0_K_Å": {"Y": 0.04, "Si": 0.053}, "rms_displacement_by_axis_at_298_K_Å": {"Y": {"c": 0.074, "perpendicular to c": 0.086}, "Si": {"c": 0.084, "perpendicular to c": 0.088}}}, "ground_state": {"method": "r²SCAN", "program": "dft", "energy_above_hull_meV_per_atom": 161, "magnetic_order": "none"}, "notes_on_the_results": {"notes": ["The zone's boundary is listed only where a wave doubles the cell. The softest mode there has 73% of its kinetic energy on Y and 27% on Si. Y moves furthest.", "The remaining notes are on the crystal's structure and ground state.", "Another structure of this formula, one built by analogy with a form of YGe₃, in space group Cmcm, lies 19 meV per atom below the crystal."]}, "run_times": {"this_property": ["r²SCAN single point, 38 runs: from 11 s (16 atoms, 8×8×8 k-mesh) to 2.1 min (32 atoms, 256 k-points) on 16 vCPUs (AMD EPYC), summing to 52 min.", "phonopy, phonon spectrum and thermal properties from given force constants (16 atoms): 2 s on 4 vCPUs (Intel Xeon).", "phonopy, phonon density of states from given force constants (16 atoms): 1 s on 4 vCPUs (Intel Xeon).", "phonopy, phonon dispersion from given force constants (16 atoms): 2 s on 4 vCPUs (Intel Xeon).", "Together these used 14 vCPU-hours."]}}